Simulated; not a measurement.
{"formula": "HoCu4Cd", "space_group": "F-43m", "property": "surface energy and work function", "of": {"face": "(1 0 0)", "termination": "half a plane of Ho, with 2 Cu at 0.88 Å beneath it as cut"}, "method": {"name": "r²SCAN on a slab", "program": "our DFT code", "known_error": "In our r²SCAN tests, work functions were 0.2 eV too low on average and up to 0.7 (37 faces of 16 crystals), and five elements' mean surface energies within 21% of measurement; compounds' are untested."}, "notes": ["The surface stress is rough: in our test on one face of a metal, it went from 0.8 to 1.9 N/m with the mesh and the thickness.", "The cut leaves half of one plane on each side, and a face that ends in a whole plane can have very different values.", "The cut breaks 23.7 Ho–Cu (2.95 Å), 15.8 Cu–Cd (2.95 Å), 15.8 Cu–Cu (2.50 Å) and 7.9 Ho–Cd (3.08 Å) bonds per nm², for the two new faces together.", "The slab is bare and stoichiometric. A learned potential (PET-OMat) chose its cut and starting positions, from which r²SCAN relaxed it. A reconstruction may have been missed, and no other thickness was tried.", "The remaining notes are on the crystal's structure and ground state.", "Ho is calculated as trivalent, with its 4f electrons held in the core, so their moment and levels are left out. Its PAW file is pslibrary's, regenerated with an added f projector that was set by agreement with VASP."], "values": {"surface_energy_J_per_m2": 1.65, "work_function_eV": 3.14, "tensile_surface_stress_averaged_over_directions_N_per_m": 1.1, "outer_atoms_move_out_from_slab_middle_A": {"Ho": -0.23}}, "structure": {"cell": {"a": 7.122}, "sites": [["Ho", "4a", 0, 0, 0], ["Cu", "16e", 0.6242, 0.6242, 0.6242], ["Cd", "4c", 0.25, 0.25, 0.25]], "relaxed_in": "r²SCAN", "starting_structure": "a measured one from the Crystallography Open Database", "slab": {"atoms": 48, "thickness_A": 14.2, "surface_cell": {"a": 7.12, "b": 7.12, "gamma": 90.0}}}, "ground_state": {"method": "r²SCAN", "program": "our DFT code", "energy_above_hull_meV_per_atom": 0, "magnetic_order_without_4f_moments": "none"}, "notes_on_the_results": {"notes": ["Another cut of this face gives 1.6 J/m², as the mean of its two sides.", "Another cut of this face gives 1.59 J/m², as the mean of its two sides."]}, "run_times": {"this_property": ["The learned potential PET-OMat, first guess at the structure, which DFT may not use (6 atoms): 9 s on 4 vCPUs (AMD EPYC).", "The learned potential PET-OMat, screening and relaxations of candidate slabs, 4 runs (at most 112 atoms): from 39 s (1 face) to 2.5 min (7 faces) on 16 vCPUs (AMD EPYC), summing to 4.8 min.", "Our DFT code, r²SCAN relaxation in a fixed cell, 7 runs (cell with vacuum, 4 steps): from 23 s (24 atoms, 64 k-points) to 2.5 min (48 atoms, 40 k-points) on 16 vCPUs (AMD EPYC), summing to 8.8 min.", "Our DFT code, r²SCAN single point, 10 runs: from 30 s (24 atoms, 121 k-points, cell with vacuum) to 3.9 min (48 atoms, 77 k-points, cell with vacuum) on 16 vCPUs (AMD EPYC), summing to 14 min.", "Our DFT code, r²SCAN single point, 3 runs (6 atoms): from 89 s (1,936 k-points) to 2.8 min (2,288 k-points) on 4 vCPUs (AMD EPYC), summing to 6.0 min.", "Together these used 7.8 vCPU-hours.", "These runs were for 7 cuts of its faces together."]}}